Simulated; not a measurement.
{"formula": "SrCeS3", "space_group": "Pnma", "property": "relaxed structure and formation energy", "method": {"name": "r²SCAN", "program": "dft", "known_error": "On compounds other than oxides and halides in our tests, it missed measured formation enthalpies by 0.06 eV per atom and volumes by 1.6% on average. Its competing phases and elements may have used any of our builds. Put on one zero, their energies agreed within 0.13 meV per atom in nine of ten, but about one magnetic run in fifty ended in another state."}, "notes": ["A learned potential took the relaxation's first steps, and DFT finished it. No distortion of lower symmetry was looked for, except any that an order of spins or orbitals brings, so the crystal may be unstable against one.", "The hull is built from a list of measured and predicted phases of these elements, in the same method. Most of those were relaxed by a learned potential and then loosely by DFT, which in a few left the potential's cell as it was.", "A label such as S1 counts that element's sites, in the structure's order.", "The formation energy is relative to fcc Sr (ferromagnetic in r²SCAN, unlike the real metal; the moments lower that metal by about 8 meV per Sr atom), fcc Ce and orthorhombic S₈.", "Our list of phases has no other structure of this formula, so none was compared.", "r²SCAN leaves the 4f electron of trivalent Ce at the Fermi level, which can make an insulator a metal. A partly filled 4f shell has several states in r²SCAN, and a calculation can end in one that is up to 0.1 eV per atom above the lowest."], "caution": "Some of these results are doubtful; see the notes after them.", "structure": {"cell": {"a": 7.554, "b": 4.166, "c": 15.69}, "sites": [["Sr", "4c", 0.1306, 0.25, 0.2059], ["Ce", "4c", 0.2638, 0.25, 0.9563], ["S", "4c", 0.0137, 0.25, 0.4048], ["S", "4c", 0.1618, 0.25, 0.7916], ["S", "4c", 0.3685, 0.25, 0.5534]], "relaxed_in": "r²SCAN", "before_relaxation": {"source": "a calculated one from the Alexandria database", "space_group": "Pnma", "cell": {"a": 7.568, "b": 4.173, "c": 15.73}, "sites": [["Sr", "4c", 0.1313, 0.25, 0.2059], ["Ce", "4c", 0.2644, 0.25, 0.9566], ["S", "4c", 0.0136, 0.25, 0.4051], ["S", "4c", 0.1608, 0.25, 0.7918], ["S", "4c", 0.3683, 0.25, 0.5531]]}}, "values": {"formation_energy_eV_per_atom": -2.205, "energy_above_hull_meV_per_atom": 20, "cohesive_energy_eV_per_atom": 5.13, "band_gap_eV": 0.83, "gap_is_direct": false, "least_direct_gap_eV": 0.85, "density_g_per_cm3": 4.36, "volume_Å3_per_atom": 24.69, "magnetic_order": "none", "dimensions_of_bonding": 3, "is_polar": false, "nearest_neighbours_Å": {"Ce–S": 2.7, "Sr–S": 2.93}, "neighbours": {"Sr": "8 S at 2.93 to 3.37 Å", "Ce": "7 S at 2.70 to 2.99 Å", "S1": "3 Ce (2 at 2.80 and 1 at 2.88 Å) and 2 Sr at 3.24 and 3.37 Å", "S2": "1 Ce at 2.70 Å and 4 Sr (2 at 2.93 and 2 at 3.04 Å)", "S3": "3 Ce (2 at 2.77 and 1 at 2.99 Å) and 2 Sr at 3.17 Å"}, "lowest_mixture_of_other_formulas": [{"formula": "Ce3S5", "space_group": "Pnma", "share_of_atoms": 0.4, "formation_energy_eV_per_atom": -2.314, "structure_is_by_analogy": true}, {"formula": "SrS", "space_group": "Fm-3m", "share_of_atoms": 0.4, "formation_energy_eV_per_atom": -2.464, "structure_is_from": "the Materials Project"}, {"formula": "CeS3", "space_group": "P2_1/m", "share_of_atoms": 0.2, "formation_energy_eV_per_atom": -1.567, "structure_is_by_analogy": true}], "energy_above_that_mixture_meV_per_atom": 20}, "notes_on_the_results": {"notes": ["Through its 8 S, Sr shares faces with 4 Sr and 1 Ce, edges with 4 Ce, and corners with 4 Sr and 5 Ce. Through its 7 S, Ce shares a face with 1 Sr, edges with 4 Sr and 6 Ce, and corners with 5 Sr.", "The relaxed crystal is itself among the listed phases, one from Alexandria.", "No moments survive from a start with parallel spins.", "The band gap is indirect, from Γ to the zone-boundary point k = (0.5, 0, 0). The least direct gap lies at Γ. Here k is in the reciprocal axes of the conventional cell.", "At its size, the gap in r²SCAN is typically 20 to 40% too narrow, by our tests, and can be under half the real one.", "Its Ce comes out tetravalent, with no moment, which is doubtful in a compound without N, O, F or Cl: in our tests Ce was trivalent in all 30 such compounds that had a gap and a measured structure, though most of their formulas ask for that. So the real crystal, if it exists, may have moments on Ce, and then a narrower gap or none, whatever the method's usual error."]}, "run_times": {"relaxation_and_ground_state": ["The learned potential PET-MAD, first guess at the structure, which DFT may not use (20 atoms): 13 s on 4 vCPUs (Intel Xeon).", "r²SCAN single point, 2 runs (20 atoms): 19 s (24 k-points, spin-polarised) and 19 s (80 k-points) on 4 vCPUs (AMD EPYC).", "r²SCAN single point (20 atoms, 96 k-points): 14 s on 16 vCPUs (Intel Xeon).", "r²SCAN relaxation (20 atoms, 48 k-points, 5 steps): 18 s on 16 vCPUs (Intel Xeon).", "r²SCAN single point with band energies (20 atoms, 40 k-points, bands at 86 k-points): 25 s on 16 vCPUs (Intel Xeon).", "r²SCAN single point with band energies (20 atoms, 40 k-points, bands at 8 k-points): 17 s on 4 vCPUs (AMD EPYC).", "Together these used 20 vCPU-minutes."]}}